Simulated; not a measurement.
{"formula": "Cu2Ag2Au3", "space_group": "Cmmm", "property": "orbital make-up of the electronic states", "method": {"name": "r²SCAN, with Löwdin's projections of the states", "program": "our DFT code", "known_error": "In our tests on 61 crystals, our DFT code and VASP agreed within 0.05 eV on a centre and 1 point on a share nine times in ten, but another choice of orbitals often changes a share by 10 to 60% of itself, and typically moves a centre by 0.1 eV, or by 0.3 for an early metal's d and 0.7 for a metal's p."}, "notes": ["Our DFT code projects the states on free atoms' orbitals, made orthogonal by Löwdin's method, and our own script averages over energy, so counts and shares are approximate.", "A shell's centre is the mean energy of the middle 80% of its filled states, over all its element's atoms, and its marks are the means around their 10% and 90% points. Its count includes its share of the bonds, so a formally empty shell has one too.", "Energies are from the Fermi level, and states are counted down to −12 eV. A shell may have gaps between its marks, so its centre is a mean and needn't be a level. Weight in a distant band can pull a mark far out, and the centre too.", "Densities of states are of both spins, and are converged to about 5%, except beside narrow peaks and in dips. Those at the Fermi level are averaged over about 0.1 eV, so beside a steep edge they take in its tail.", "These states are calculated without spin–orbit coupling, which would split Au 5d."], "caution": "Some of these results are doubtful; see the notes after them.", "structure": {"cell": {"a": 2.863, "b": 27.69, "c": 2.827}, "sites": [["Cu", "4i", 0, 0.0648, 0], ["Ag", "4i", 0, 0.2065, 0], ["Au", "2c", 0.5, 0, 0.5], ["Au", "4j", 0, 0.3708, 0.5]], "relaxed_in": "r²SCAN", "starting_structure": "a calculated one from the Alexandria database"}, "values": {"filled_shells": {"Cu 3d": {"electrons_per_atom": 9.8, "centre_eV": -2.52, "lower_mark_eV": -4.5, "upper_mark_eV": -1.7}, "Ag 4d": {"electrons_per_atom": 9.9, "centre_eV": -4.6, "lower_mark_eV": -6.1, "upper_mark_eV": -3.2}, "Au 5d": {"electrons_per_atom": 9.8, "centre_eV": -4.76, "lower_mark_eV": -6.5, "upper_mark_eV": -2.5}}, "states_at_the_fermi_level_per_eV_per_atom": 0.27, "mean_states_per_eV_per_atom_in_ranges_from_the_fermi_level": {"−1.5 to 0 eV": 0.28, "−0.3 to 0 eV": 0.26, "0 to 0.3 eV": 0.27, "0 to 1.5 eV": 0.26}, "shares_at_the_fermi_level_percent": {"Au 5d": 14, "Cu 3d": 10, "Ag 4d": 3, "the rest": 72}, "states_at_the_fermi_level_per_eV_per_atom_of_its_element": {"Cu 3d": 0.096, "Ag 4d": 0.031, "Au 5d": 0.091}}, "ground_state": {"method": "r²SCAN", "program": "our DFT code", "energy_above_hull_meV_per_atom": 40, "magnetic_order": "none"}, "notes_on_the_results": {"notes": ["Within 1.5 eV of the Fermi level the density of states, per eV and atom and averaged over about 0.1 eV, is highest (0.39) at the lower end of that range. Within 1.5 eV of the Fermi level it is lowest (0.24) at the upper end of that range.", "The rest of the states lies in shells that aren't named, such as most elements' outer s, or in no orbital, as between the atoms. At the Fermi level it is so large that the named shells are a poor description. Most metals' empty p shells aren't projected on, so their neighbours' counts and shares take in part of that weight."]}, "run_times": {"this_property": ["Our DFT code, r²SCAN single point with density of states (7 atoms, 1,872 k-points, 23×23×23 k-mesh for the density of states): 69 s on 16 vCPUs (AMD EPYC)."]}}